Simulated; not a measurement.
{"formula": "Sm2NBr2Cl", "space_group": "C2/m", "property": "orbital make-up of the electronic states", "method": {"name": "r²SCAN+rVV10, with Löwdin's projections of the states", "program": "our DFT code", "known_error": "In our tests on 61 crystals, our DFT code and VASP agreed within 0.05 eV on a centre and 1 point on a share nine times in ten, but another choice of orbitals often changes a share by 10 to 60% of itself, and typically moves a centre by 0.1 eV, or by 0.3 for an early metal's d and 0.7 for a metal's p."}, "notes": ["Our DFT code projects the states on free atoms' orbitals, made orthogonal by Löwdin's method, and our own script averages over energy, so counts and shares are approximate.", "A shell's centre is the mean energy of the middle 80% of its filled states, over all its element's atoms, and its marks are the means around their 10% and 90% points. Its count includes its share of the bonds, so a formally empty shell has one too.", "What a shell has below the lowest energy that is counted, as in the 2s bands of N, O and F, is left out, so its count can be short.", "Energies are from the valence-band top, and states are counted down to −12 eV. A shell may have gaps between its marks, so its centre is a mean and needn't be a level. Weight in a distant band can pull a mark far out, and the centre too.", "The shares of the highest filled and the lowest empty state are means over any states that are degenerate with them. Those within 0.3 eV can differ, since a flatter band nearby can outweigh that state.", "The rest of the states lies in shells that aren't named, such as most elements' outer s, or in no orbital, as between the atoms. Most metals' empty p shells aren't projected on, so their neighbours' counts and shares take in part of that weight.", "The d shell of Sm is wide enough to take in part of the neighbours' states, so its weight in the filled states can be too high.", "These states are calculated without spin–orbit coupling, which would split Br 4p.", "The remaining notes are on the crystal's structure and ground state.", "Sm is calculated as trivalent, with its 4f electrons held in the core, so their moment and levels are left out. Its PAW file is pslibrary's, regenerated with an added f projector that was set by agreement with VASP.", "Sm's empty 4f level may really lie below the conduction band, and narrow the gap.", "The gap in r²SCAN+rVV10 is usually too narrow, unless a real 4f level lies inside it."], "caution": "The crystal's structure or ground state is in some doubt; see the notes after the results.", "values": {"filled_shells": {"Sm 5d": {"electrons_per_atom": 1.6, "centre_eV": -2.5, "lower_mark_eV": -7.5, "upper_mark_eV": -0.7}, "N 2p": {"electrons_per_atom": 4.1, "centre_eV": -1.02, "lower_mark_eV": -2.3, "upper_mark_eV": -0.4}, "Br 4p": {"electrons_per_atom": 5.3, "centre_eV": -2.54, "lower_mark_eV": -3.6, "upper_mark_eV": -1.4}, "Cl 3p": {"electrons_per_atom": 5.4, "centre_eV": -3.85, "lower_mark_eV": -4.7, "upper_mark_eV": -2.5}}, "shares_within_0.3_eV_of_the_valence_band_top_percent": {"N 2p": 76, "Sm 5d": 12, "Br 4p": 6, "Cl 3p": 2, "the rest": 4}, "shares_within_0.3_eV_of_the_conduction_band_bottom_percent": {"Sm 5d": 69, "Br 4p": 9, "Cl 3p": 7, "N 2p": 3, "the rest": 13}, "shares_of_the_highest_filled_state_percent": {"N 2p": 80, "Sm 5d": 10, "Br 4p": 5, "Cl 3p": 2, "the rest": 4}, "shares_of_the_lowest_empty_state_percent": {"Sm 5d": 69, "Br 4p": 8, "Cl 3p": 7, "N 2p": 1, "the rest": 14}}, "structure": {"cell": {"a": 15.895, "b": 3.963, "c": 10.682, "beta": 117.89}, "sites": [["Sm", "4i", 0.0896, 0, 0.4511], ["Sm", "4i", 0.3655, 0, 0.2117], ["N", "4i", 0.0735, 0, 0.6546], ["Br", "4i", 0.1573, 0, 0.0212], ["Br", "4i", 0.4427, 0, 0.7691], ["Cl", "4i", 0.2772, 0, 0.392]], "relaxed_in": "r²SCAN+rVV10", "starting_structure": "a calculated one from the Open Quantum Materials Database"}, "ground_state": {"method": "r²SCAN+rVV10", "program": "our DFT code", "energy_above_hull_meV_per_atom": 8, "magnetic_order_without_4f_moments": "none"}, "notes_on_the_results": {"notes": ["The remaining notes are on the crystal's structure and ground state.", "The crystal's strongest bonds, judged by their lengths, formed layers before its relaxation, and now form a three-dimensional network."]}, "run_times": {"this_property": ["Our DFT code, r²SCAN+rVV10 single point with density of states (12 atoms, 7×7×7 k-mesh, 15×15×15 k-mesh for the density of states): 64 s on 16 vCPUs (AMD EPYC)."]}}